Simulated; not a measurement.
{"formula": "WMoSe3S", "space_group": "P3m1", "property": "orbital make-up of the electronic states", "method": {"name": "r²SCAN+rVV10, with Löwdin's projections of the states", "program": "our DFT code", "known_error": "In our tests on 61 crystals, our DFT code and VASP agreed within 0.05 eV on a centre and 1 point on a share nine times in ten, but another choice of orbitals often changes a share by 10 to 60% of itself, and typically moves a centre by 0.1 eV, or by 0.3 for an early metal's d and 0.7 for a metal's p."}, "notes": ["Our DFT code projects the states on free atoms' orbitals, made orthogonal by Löwdin's method, and our own script averages over energy, so counts and shares are approximate.", "A shell's centre is the mean energy of the middle 80% of its filled states, over all its element's atoms, and its marks are the means around their 10% and 90% points. Its count includes its share of the bonds, so a formally empty shell has one too.", "Energies are from the valence-band top, and states are counted down to −17 eV. A shell may have gaps between its marks, so its centre is a mean and needn't be a level. Weight in a distant band can pull a mark far out, and the centre too.", "The shares of the highest filled and the lowest empty state are means over any states that are degenerate with them. Those within 0.3 eV can differ, since a flatter band nearby can outweigh that state.", "The rest of the states lies in shells that aren't named, such as most elements' outer s, or in no orbital, as between the atoms. Most metals' empty p shells aren't projected on, so their neighbours' counts and shares take in part of that weight.", "These states are calculated without spin–orbit coupling, which would split Se 4p and W 5d."], "caution": "The crystal's structure or ground state is in some doubt; see the notes after the results.", "structure": {"cell": {"a": 3.269, "c": 25.915}, "sites": [["W", "1a", 0, 0, 0], ["W", "1b", "1/3", "2/3", 0.2548], ["Mo", "1a", 0, 0, 0.5003], ["Mo", "1b", "1/3", "2/3", 0.7456], ["Se", "1a", 0, 0, 0.1901], ["Se", "1a", 0, 0, 0.3195], ["Se", "1a", 0, 0, 0.6812], ["Se", "1a", 0, 0, 0.8101], ["Se", "1b", "1/3", "2/3", 0.0647], ["Se", "1b", "1/3", "2/3", 0.9353], ["S", "1b", "1/3", "2/3", 0.4414], ["S", "1b", "1/3", "2/3", 0.5593]], "relaxed_in": "r²SCAN+rVV10", "starting_structure": "a calculated one from the Alexandria database"}, "values": {"filled_shells": {"W 5d": {"electrons_per_atom": 5.0, "centre_eV": -3.11, "lower_mark_eV": null, "upper_mark_eV": -0.8}, "Mo 4d": {"electrons_per_atom": 5.2, "centre_eV": -3.45, "lower_mark_eV": null, "upper_mark_eV": -1.1}, "Se 4p": {"electrons_per_atom": 4.2, "centre_eV": -3.61, "lower_mark_eV": -6.0, "upper_mark_eV": -1.4}, "S 3p": {"electrons_per_atom": 4.3, "centre_eV": -4.2, "lower_mark_eV": -6.4, "upper_mark_eV": -2.1}}, "shares_within_0.3_eV_of_the_valence_band_top_percent": {"W 5d": 56, "Se 4p": 24, "Mo 4d": 12, "S 3p": 3, "the rest": 5}, "shares_within_0.3_eV_of_the_conduction_band_bottom_percent": {"Mo 4d": 82, "S 3p": 12, "the rest": 6}, "shares_of_the_highest_filled_state_percent": {"W 5d": 48, "Se 4p": 24, "Mo 4d": 16, "S 3p": 4, "the rest": 7}, "shares_of_the_lowest_empty_state_percent": {"Mo 4d": 82, "S 3p": 11, "the rest": 7}}, "ground_state": {"method": "r²SCAN+rVV10", "program": "our DFT code", "energy_above_hull_meV_per_atom": 26, "magnetic_order": "none"}, "notes_on_the_results": {"notes": ["Part of W 5d lies far down, among the s bands, which pull its lower mark down to −8.2 eV, so that isn't given as a value.", "Part of Mo 4d lies far down, among the s bands, which pull its lower mark down to −8.3 eV, so that isn't given as a value.", "The remaining notes are on the crystal's structure and ground state.", "The crystal's relaxation moved far from the starting structure.", "In r²SCAN+rVV10, a gap as narrow as this crystal's is often half the real one, or less."]}, "run_times": {"this_property": ["Our DFT code, r²SCAN+rVV10 single point with density of states (12 atoms, 300 k-points, 1,200-point k-mesh for the density of states): 42 s on 16 vCPUs (AMD EPYC)."]}}